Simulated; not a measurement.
{"formula": "RbHoSeS", "space_group": "R3m", "property": "refractive index and optical absorption", "method": {"name": "r²SCAN+rVV10 by independent particles, moved to HSE06's gap, without excitons, local fields, phonons or spin–orbit coupling", "program": "our DFT code", "known_error": "We have no test with 4f electrons held in the core, and in our tests on 54 other crystals with direct gaps over 1.2 eV, it missed the refractive index measured below the gap by 3% on average."}, "notes": ["The 4f electrons of Ho are held in the core, so every transition from or to them is missing, and the real crystal can absorb light below these onsets.", "The onsets share the error of HSE06's gap. In our tests on six semiconductors with 4f electrons in the core, HSE06's gap was narrower than the measured one, mostly an edge of absorption, by 0.35 eV on average and by up to 0.6.", "Coordinates of k are in the reciprocal axes of the conventional cell.", "The remaining notes are on the crystal's structure and ground state.", "Ho is calculated as trivalent, with its 4f electrons held in the core, so their moment and levels are left out. Its PAW file is pslibrary's, regenerated with an added f projector that was set by agreement with VASP.", "The gap in r²SCAN+rVV10 is usually too narrow, but the 4f levels that are left out, above all Pr's and Tb's, can really lie inside a wide gap, and make the real one narrower still."], "structure": {"cell": {"a": 4.09, "c": 23.264}, "sites": [["Rb", "3a", 0, 0, 0], ["Ho", "3a", 0, 0, 0.4948], ["Se", "3a", 0, 0, 0.23], ["S", "3a", 0, 0, 0.7669]], "relaxed_in": "r²SCAN+rVV10", "starting_structure": "a calculated one from the Open Quantum Materials Database"}, "values": {"refractive_index_at_long_wavelengths": 2.21, "electronic_permittivity": 4.88, "refractive_index_at_589_nm": 2.33, "refractive_index_at_589_nm_by_polarisation": {"across c": 2.37, "along c": 2.24}, "birefringence_at_long_wavelengths": 0.093, "birefringence_at_589_nm": 0.124, "abbe_number": 14, "onset_of_direct_absorption_at_1_per_μm_eV": 3.67, "onset_above_band_gap_eV": 0.82, "onset_of_direct_absorption_at_10_per_μm_eV": 3.78, "direct_absorption_at_589_nm_per_μm": 0, "efficiency_of_an_ideal_solar_cell_0.5_μm_thick_by_direct_absorption_percent": 0.5}, "ground_state": {"method": "r²SCAN+rVV10", "program": "our DFT code", "energy_above_hull_meV_per_atom": 5, "magnetic_order_without_4f_moments": "none"}, "notes_on_the_results": {"notes": ["Every transition is moved up by 0.59 eV, which makes the least direct gap 3.67 eV, as in HSE06. The band gap in HSE06 is 2.85 eV, and without phonons nothing is absorbed between the two.", "The transition across r²SCAN+rVV10's least direct gap, at the zone-boundary point k = (0, 0.5, 1), is allowed: its Kane energy 2|p|²/m is 2.02 eV, as a mean over polarisations (3.0 across c and 0.00 along c). Another strong transition lies only 0.13 eV higher, and isn't counted.", "Some polarisation reaches 1 per μm at 3.67 eV, and at 3.75 eV all of them do, a spread of 0.09 eV. By axis, it is first reached at 3.67 eV across c and 3.75 eV along c.", "Up to 11 eV, the mean ε₂, smoothed by 0.1 eV, has peaks of 7.3 at 4.3 eV, 7.4 at 6.9 eV and 7.7 at 7.8 eV.", "Sunlight (AM1.5G) offers 2.7 mA/cm² above the band gap of 2.85 eV, of which a film 500 nm thick on a mirror, with no reflection at its front, absorbs 0.2 by direct transitions. With only the radiative loss of a perfect absorber with that gap, a film's efficiency would be 0.5%. With so indirect a gap a real film also absorbs with a phonon's help, as silicon does, and could be far more efficient."]}, "run_times": {"this_property": ["Our DFT code, HSE06 single point with band energies (4 atoms, 100 k-points, bands at 2 k-points): 16 s on 16 vCPUs (AMD EPYC).", "Our DFT code, r²SCAN+rVV10 single point with independent-particle optics (4 atoms, 196 k-points, 47 bands, k·p interpolation between the k-points): 30 s on 4 vCPUs (Intel Xeon).", "Our DFT code, r²SCAN+rVV10 single point with independent-particle optics (4 atoms, 196 k-points, 1 k-point for the optics, 15 empty bands): 20 s on 4 vCPUs (Intel Xeon).", "Together these used 7.6 vCPU-minutes."]}}